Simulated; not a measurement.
{"formula": "RuBrCl5", "space_group": "C2/c", "property": "electric field gradients and quadrupole couplings", "method": {"name": "r²SCAN+rVV10", "program": "dft", "known_error": "In our tests on 74 crystals, none a known magnet or with a U, 83 quadrupole couplings lay typically 10% from the measured ones, but small ones can be far off, and in four salts with nearly degenerate d orbitals Fe's Mössbauer splittings were mostly 1.6 to 3 times too large."}, "notes": ["The gradients are for atoms at rest. Vzz is the tensor's principal value of largest size. A coupling is the size of eQVzz/h, for the isotope's tabulated quadrupole moment Q (Stone, IAEA, INDC(NDS)-0833, 2021). A site's number counts its element's sites in the structure's order.", "The gradients are those of the magnetic state, whose order, uneven filling of the orbitals or slight distortion can give a site a gradient or an asymmetry that the structure's symmetry forbids. Where it makes a site's atoms differ, the largest is given. An NQR line leaves out the hyperfine field of that order, which would split it.", "The remaining notes are on the crystal's structure and ground state.", "Without a U, the gap in r²SCAN+rVV10 of a compound with moments on an open d shell can be several times too narrow.", "r²SCAN+rVV10 can choose the wrong magnetic order, or give one to a crystal that really has none."], "caution": "Some of these results are doubtful; see the notes after them.", "values": {"sites": {"Ru": {"Vzz_1e21_V_per_m2": 6.83, "asymmetry": 0.41, "isotope": "101Ru", "quadrupole_coupling_size_MHz": 76.0, "highest_NQR_line_MHz": 22.1}, "Br": {"Vzz_1e21_V_per_m2": 123, "asymmetry": 0.03, "isotope": "79Br", "quadrupole_coupling_size_MHz": 918, "highest_NQR_line_MHz": 459}, "Cl1": {"Vzz_1e21_V_per_m2": 19.5, "asymmetry": 0.95, "Vzz_axis": "along c", "isotope": "35Cl", "quadrupole_coupling_size_MHz": 38.4, "highest_NQR_line_MHz": 21.9}, "Cl2": {"Vzz_1e21_V_per_m2": -21.8, "asymmetry": 0.81, "Vzz_axis": "at 89° to its shortest bond (to Ru)", "isotope": "35Cl", "quadrupole_coupling_size_MHz": 43.1, "highest_NQR_line_MHz": 23.8}, "Cl3": {"Vzz_1e21_V_per_m2": 14.3, "asymmetry": 0.14, "Vzz_axis": "towards a neighbouring Ru", "isotope": "35Cl", "quadrupole_coupling_size_MHz": 28.2, "highest_NQR_line_MHz": 14.1}}}, "structure": {"cell": {"a": 11.275, "b": 7.883, "c": 8.486, "beta": 109.84}, "sites": [["Ru", "4a", 0, 0, 0], ["Br", "4b", 0, 0.5, 0], ["Cl", "4e", 0, 0.1375, 0.25], ["Cl", "8f", 0.0961, 0.2469, 0.9446], ["Cl", "8f", 0.1949, 0.105, 0.6329]], "relaxed_in": "r²SCAN+rVV10", "starting_structure": "a calculated one from the Alexandria database"}, "ground_state": {"method": "r²SCAN+rVV10", "program": "dft", "energy_above_hull_meV_per_atom": 17, "magnetic_order": "antiferromagnetic"}, "notes_on_the_results": {"notes": ["By Löwdin's projections, Cl1's p orbital along the axis of Vzz holds 1.56 electrons, and the two across it 1.85 each on average; Cl2's p orbital along the axis of Vzz holds 1.95 electrons, and the two across it 1.60 each on average; Cl3's p orbital along the axis of Vzz holds 1.61 electrons, and the two across it 1.84 each on average. These counts move charge from anions to cations, so they compare only between sites with like neighbours, and to about 0.03 electron. In our tests such counts followed large changes of a gradient, but not always those of about 10%.", "Where the asymmetry is near 1, Vzz's sign and axis say little.", "The remaining notes are on the crystal's structure and ground state.", "The ground state leaves out spin–orbit coupling, which is strong on Ru, and can change or remove the moments, and with them the order and any gap."]}, "run_times": {"this_property": ["r²SCAN+rVV10 single point with electric field gradients (28 atoms, 72 k-points, spin-polarised): 67 s on 16 vCPUs (Intel Xeon).", "r²SCAN+rVV10 single point (28 atoms, 72 k-points, spin-polarised): 75 s on 16 vCPUs (Intel Xeon).", "Together these used 38 vCPU-minutes."]}}